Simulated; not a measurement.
{"formula": "CsBaHgBr5", "space_group": "C2/c", "property": "electric field gradients and quadrupole couplings", "method": {"name": "r²SCAN+rVV10", "program": "dft", "known_error": "These runs use's own PAW data, which differ from the ground state's."}, "notes": ["The gradients are for atoms at rest. Vzz is the tensor's principal value of largest size. A coupling is the size of eQVzz/h, for the isotope's tabulated quadrupole moment Q (Stone, IAEA, INDC(NDS)-0833, 2021). A site's number counts its element's sites in the structure's order.", "Spin–orbit coupling is left out, which can move the gradients at and beside Hg. In our tests it moved some heavy elements' by next to nothing, and Bi's in Bi₂Se₃ by over half.", "We haven't compared a gradient at Hg with measurement, so the known error doesn't cover it.", "The remaining notes are on the crystal's structure and ground state.", "The gap of a halide in r²SCAN+rVV10 is typically 25 to 35% too narrow, by our tests.", "With spin–orbit coupling a gap in r²SCAN+rVV10 is usually too narrow, so it needn't be nearer the real one than the gap without."], "values": {"sites": {"Cs": {"Vzz_1e21_V_per_m2": 5.43, "asymmetry": 0.65, "isotope": "133Cs", "quadrupole_coupling_size_MHz": 0.45, "highest_NQR_line_MHz": 0.092}, "Ba": {"Vzz_1e21_V_per_m2": -11.0, "asymmetry": 0.22, "isotope": "137Ba", "quadrupole_coupling_size_MHz": 62.7, "highest_NQR_line_MHz": 31.6}, "Hg": {"Vzz_1e21_V_per_m2": -9.71, "asymmetry": 0.42, "Vzz_axis": "at 41° to its shortest bond (to Br)", "isotope": "201Hg", "quadrupole_coupling_size_MHz": 90.9, "highest_NQR_line_MHz": 46.8}, "Br1": {"Vzz_1e21_V_per_m2": -1.92, "asymmetry": 0.2, "isotope": "79Br", "quadrupole_coupling_size_MHz": 14.3, "highest_NQR_line_MHz": 7.2}, "Br2": {"Vzz_1e21_V_per_m2": 29.6, "asymmetry": 0.14, "isotope": "79Br", "quadrupole_coupling_size_MHz": 221, "highest_NQR_line_MHz": 111}, "Br3": {"Vzz_1e21_V_per_m2": 27.6, "asymmetry": 0.12, "isotope": "79Br", "quadrupole_coupling_size_MHz": 206, "highest_NQR_line_MHz": 103}}}, "structure": {"cell": {"a": 9.903, "b": 13.64, "c": 10.738, "beta": 112.03}, "sites": [["Cs", "4e", 0, 0.3611, 0.25], ["Ba", "4a", 0, 0, 0], ["Hg", "4e", 0, 0.6829, 0.25], ["Br", "4e", 0, 0.1081, 0.25], ["Br", "8f", 0.1274, 0.2154, 0.617], ["Br", "8f", 0.171, 0.4268, 0.9553]], "relaxed_in": "r²SCAN+rVV10", "starting_structure": "a calculated one from the Alexandria database"}, "ground_state": {"method": "r²SCAN+rVV10", "program": "dft", "energy_above_hull_meV_per_atom": 105, "magnetic_order": "none"}, "run_times": {"this_property": ["r²SCAN+rVV10 single point with electric field gradients (16 atoms, 63 k-points): 36 s on 4 vCPUs (Intel Xeon)."]}}